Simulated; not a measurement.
{"formula": "GaAl2As3", "space_group": "Cc", "property": "spontaneous polarisation and its reversal", "method": {"name": "r²SCAN, with a search for a non-polar structure from which the Berry phase could be followed, at 0 K", "program": "The DFT code, with our own scripts for that search", "known_error": "The error of these figures isn't known, since our tests against measurement counted no such run."}, "notes": ["References were sought only in the crystal's primitive cell. An antipolar order that needs a larger cell wasn't tried, and could lie far lower, even below the crystal.", "The search can miss a real ferroelectric, as in our tests it did NaNO₂, which reverses by turning its groups.", "The remaining notes are on the crystal's structure and ground state.", "The gap in r²SCAN is typically 20 to 30% too narrow, by our tests."], "caution": "Some of these results are doubtful; see the notes after them.", "values": {"spontaneous_polarisation_μC_per_cm2": null, "switching_barrier_upper_bound_meV_per_atom": null, "polar_well_depth_upper_bound_meV_per_atom": null, "ideal_switching_field_upper_bound_MV_per_cm": null}, "structure": {"cell": {"a": 6.948, "b": 12.043, "c": 6.948, "beta": 109.41}, "sites": [["Ga", "4a", 0, 0.0831, 0], ["Al", "4a", 0.0001, 0.2499, 0.4999], ["Al", "4a", 0.4993, 0.0834, 0.4999], ["As", "4a", 0.3745, 0.4166, 0.1248], ["As", "4a", 0.3749, 0.2501, 0.6251], ["As", "4a", 0.3752, 0.0834, 0.125]], "relaxed_in": "r²SCAN", "starting_structure": "a calculated one from the Alexandria database"}, "ground_state": {"method": "r²SCAN", "program": "dft", "energy_above_hull_meV_per_atom": 3, "magnetic_order": "none"}, "notes_on_the_results": {"notes": ["This run failed a check, so its figures are only in these notes, as calculated, and aren't given as values. The non-polar structure that was found is so distant that, without a firm path to it, it says little of the polar well.", "No polarisation or barrier is given. The reference is a non-polar structure halfway to the reversed crystal, but it has no gap, or one under 0.15 eV, in r²SCAN (whose gaps are usually too narrow). Each atom is taken straight to a nearby place of its kind in the reversed copy, so routes on which a group turns far, and most on which layers slide, aren't tried.", "Relaxed with its symmetry held, the reference has space group C2/m, and came out 385 meV per atom above the crystal.", "With its own axes and origin, it has a = 12.356 Å, b = 7.743 Å, c = 6.306 Å and beta = 120.24°, with Ga at 4i (0.1269, 0, 0.7232), Al at 4g (0, 0.2549, 0), Al at 4i (0.3707, 0, 0.2669), As at 4e (0.25, 0.25, 0), As at 4i (0.0773, 0, 0.2939) and As at 4i (0.4208, 0, 0.6948).", "The reference lies so high that it says little of how firmly the crystal is polar, and no depth is given for the polar well.", "The search found only far references, which take a large shear, or a shift of over 1.2 Å for some atom or 0.56 Å as a root mean square. A real crystal may well not switch by so long a route.", "Of five far references that were found, DFT was given only the nearest two."]}, "run_times": {"this_property": ["The learned potential PET-OMat, screening of polarisation-switching paths (12 atoms, 5 paths): 30 s on 4 vCPUs (AMD EPYC).", "r²SCAN relaxation (12 atoms, 36 k-points, 17 steps): 53 s on 4 vCPUs (Intel Xeon).", "r²SCAN relaxation, 7 runs (12 atoms): from 14 s (192 k-points, 8 steps) to 95 s (175 k-points, 18 steps) on 16 vCPUs, summing to 3.4 min.", "Together these used 60 vCPU-minutes."]}}